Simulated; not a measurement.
{"material": "amorphous Ga₀.₈Si₀.₂O₁.₁₆N₀.₂₉ on GaN", "family": "amorphous insulators on GaN and silicon carbide", "design": {"channel": "GaN", "host": "Ga", "guest": "Si", "share": 0.2, "nitrogen": 0.2}, "what": "one periodic stack of amorphous Ga₀.₈Si₀.₂O₁.₁₆N₀.₂₉ and GaN(0001), with two interfaces", "formula": "Ga164H18N138O70Si11", "method": "Quenched from the melt with the learned potential PET-MAD, and partly relaxed in r²SCAN with the channel's inner planes held. The barriers use this stack's line-up, HSE06 edges for the channel, and dielectric-dependent PBE0 edges for the vibrating glass. The channel is two mirrored halves, whose backs are capped with hydrogen and face each other across a gap.", "check_against_measurements": {"summary": "Barriers for holes were compared with 18 photoemission values from three groups, mostly of simple oxides on GaN. A change of insulator within one group's values was 0.63 eV off, against 1.03 eV for predicting no change, but among the metal oxides alone it was hardly better than predicting no change. Barriers for electrons failed the same check (1.6 eV off, no better than no change), and oxynitrides, the interface's own dipole and the other properties are unchecked.", "properties": {"barrier for holes": {"bar": "missed, with an error in a change of 0.63 eV, where 0.5 was allowed and predicting no change gives 1.03", "least_change_taken_as_resolved": "0.65 eV"}}, "failed": {"barrier for electrons": "an error in a change of 1.63 eV, against a bar of 0.50 and 1.60 for predicting no change"}}, "known_limit": "Against 12 measured cases on GaN and SiC, ten of this method's conduction edges were within about 0.8 eV, as often high as low. MgO's was about 3 eV too low, and that of an oxide of Al and Ti 1.5 eV too high. So a change in the barrier for electrons between insulators was no better than predicting none.", "caveats": ["By our own rule, a cell is partly crystallised if its cations' strongest Bragg peak is over half a perfect crystal's. Glassy ones have 0.15 to 0.4 of it, and some lie between.", "The hybrid's gaps of these glasses can miss those of real films by about 2 eV either way. Silica's is 9.9 eV against a measured 8.9 (Afanas'ev and Stesmans, 2000), and MgO's barriers on GaN are 2.3 eV for holes and 0.1 for electrons, against a measured 1.2 and 2.8 (Supardan and colleagues, 2019)."], "against_photoemission": "This very pair wasn't compared. In the check's Ga₂O₃ on GaN, the insulator's conduction edge over the channel's valence edge is 0.38 eV below one group's measured value, and the barrier for holes is within 0.1 eV of one group's measured value. Nitrogen moves the valence edge, and this design may miss by another amount.", "quench_ps": 14.1, "partly_crystallised": false, "strongest_bragg_peak_of_the_cations": 0.422, "barriers_ev": {"electrons": 0.622, "holes": 0.577}, "r2scan_gap_at_one_k_point_ev": 1.54, "largest_force_left_ev_angstrom": 0.058, "structure_from_learned_potential": {"lattice_angstrom": [[9.567, 5.524, 0.0], [-9.567, 5.524, 0.0], [0.0, 0.0, 47.869]], "sites_fractional": [["Ga", 0.0066, 0.5013, 0.5857], ["Ga", 0.167, 0.831, 0.5879], ["Ga", 0.0029, 0.9984, 0.5866], ["Ga", 0.1714, 0.3337, 0.5863], ["Ga", 0.3493, 0.6701, 0.5883], ["Ga", 0.3369, 0.1649, 0.5852], ["Ga", 0.5042, 0.4938, 0.5856], ["Ga", 0.6709, 0.8392, 0.5835], ["Ga", 0.5002, 0.9999, 0.5845], ["Ga", 0.6719, 0.3332, 0.5846], ["Ga", 0.8387, 0.6673, 0.5851], ["Ga", 0.839, 0.1666, 0.5848], ["N", 0.1769, 0.6681, 0.575], ["N", 0.3307, 0.9966, 0.5724], ["N", 0.1706, 0.1671, 0.5735], ["N", 0.3394, 0.5, 0.5737], ["N", 0.5017, 0.8344, 0.5712], ["N", 0.5029, 0.3305, 0.5713], ["N", 0.6681, 0.6663, 0.5738], ["N", 0.842, 0.0036, 0.5711], ["N", 0.6713, 0.1656, 0.5727], ["N", 0.8397, 0.4999, 0.5725], ["N", 0.0057, 0.834, 0.5718], ["N", 0.0052, 0.3354, 0.5721], ["Ga", 0.1688, 0.6678, 0.5329], ["Ga", 0.3321, 0.999, 0.5318], ["Ga", 0.1667, 0.1664, 0.5323], ["Ga", 0.3339, 0.5004, 0.5324], ["Ga", 0.4993, 0.833, 0.5313], ["Ga", 0.4999, 0.3328, 0.5312], ["Ga", 0.6668, 0.6665, 0.5321], ["Ga", 0.8352, 0.0009, 0.5312], ["Ga", 0.6674, 0.1662, 0.5317], ["Ga", 0.8345, 0.5001, 0.5317], ["Ga", 0.0015, 0.8341, 0.5318], ["Ga", 0.0008, 0.3337, 0.5317], ["N", 0.0, 0.5, 0.5185], ["N", 0.1667, 0.8333, 0.5185], ["N", 0.0, 0.0, 0.5185], ["N", 0.1667, 0.3333, 0.5185], ["N", 0.3333, 0.6667, 0.5185], ["N", 0.3333, 0.1667, 0.5185], ["N", 0.5, 0.5, 0.5185], ["N", 0.6667, 0.8333, 0.5185], ["N", 0.5, 0.0, 0.5185], ["N", 0.6667, 0.3333, 0.5185], ["N", 0.8333, 0.6667, 0.5185], ["N", 0.8333, 0.1667, 0.5185], ["Ga", 0.0, 0.5, 0.4776], ["Ga", 0.1667, 0.8333, 0.4776], ["Ga", 0.0, 0.0, 0.4776], ["Ga", 0.1667, 0.3333, 0.4776], ["Ga", 0.3333, 0.6667, 0.4776], ["Ga", 0.3333, 0.1667, 0.4776], ["Ga", 0.5, 0.5, 0.4776], ["Ga", 0.6667, 0.8333, 0.4776], ["Ga", 0.5, 0.0, 0.4776], ["Ga", 0.6667, 0.3333, 0.4776], ["Ga", 0.8333, 0.6667, 0.4776], ["Ga", 0.8333, 0.1667, 0.4776], ["N", 0.1667, 0.6667, 0.4642], ["N", 0.3333, 1.0, 0.4642], ["N", 0.1667, 0.1667, 0.4642], ["N", 0.3333, 0.5, 0.4642], ["N", 0.5, 0.8333, 0.4642], ["N", 0.5, 0.3333, 0.4642], ["N", 0.6667, 0.6667, 0.4642], ["N", 0.8333, 1.0, 0.4642], ["N", 0.6667, 0.1667, 0.4642], ["N", 0.8333, 0.5, 0.4642], ["N", 0.0, 0.8333, 0.4642], ["N", 1.0, 0.3333, 0.4642], ["Ga", 0.1667, 0.6667, 0.4234], ["Ga", 0.3333, 1.0, 0.4234], ["Ga", 0.1667, 0.1667, 0.4234], ["Ga", 0.3333, 0.5, 0.4234], ["Ga", 0.5, 0.8333, 0.4234], ["Ga", 0.5, 0.3333, 0.4234], ["Ga", 0.6667, 0.6667, 0.4234], ["Ga", 0.8333, 1.0, 0.4234], ["Ga", 0.6667, 0.1667, 0.4234], ["Ga", 0.8333, 0.5, 0.4234], ["Ga", 0.0, 0.8333, 0.4234], ["Ga", 1.0, 0.3333, 0.4234], ["N", 0.0, 0.5, 0.41], ["N", 0.1667, 0.8333, 0.41], ["N", 0.0, 0.0, 0.41], ["N", 0.1667, 0.3333, 0.41], ["N", 0.3333, 0.6667, 0.41], ["N", 0.3333, 0.1667, 0.41], ["N", 0.5, 0.5, 0.41], ["N", 0.6667, 0.8333, 0.41], ["N", 0.5, 0.0, 0.41], ["N", 0.6667, 0.3333, 0.41], ["N", 0.8333, 0.6667, 0.41], ["N", 0.8333, 0.1667, 0.41], ["Ga", 0.0, 0.5, 0.3691], ["Ga", 0.1667, 0.8333, 0.3691], ["Ga", 0.0, 0.0, 0.3691], ["Ga", 0.1667, 0.3333, 0.3691], ["Ga", 0.3333, 0.6667, 0.3691], ["Ga", 0.3333, 0.1667, 0.3691], ["Ga", 0.5, 0.5, 0.3691], ["Ga", 0.6667, 0.8333, 0.3691], ["Ga", 0.5, 0.0, 0.3691], ["Ga", 0.6667, 0.3333, 0.3691], ["Ga", 0.8333, 0.6667, 0.3691], ["Ga", 0.8333, 0.1667, 0.3691], ["N", 0.1667, 0.6667, 0.3557], ["N", 0.3333, 1.0, 0.3557], ["N", 0.1667, 0.1667, 0.3557], ["N", 0.3333, 0.5, 0.3557], ["N", 0.5, 0.8333, 0.3557], ["N", 0.5, 0.3333, 0.3557], ["N", 0.6667, 0.6667, 0.3557], ["N", 0.8333, 1.0, 0.3557], ["N", 0.6667, 0.1667, 0.3557], ["N", 0.8333, 0.5, 0.3557], ["N", 0.0, 0.8333, 0.3557], ["N", 1.0, 0.3333, 0.3557], ["H", 0.3333, 1.0, 0.3344], ["H", 0.1667, 0.1667, 0.3344], ["H", 0.3333, 0.5, 0.3344], ["H", 0.5, 0.8333, 0.3344], ["H", 0.6667, 0.6667, 0.3344], ["H", 0.6667, 0.1667, 0.3344], ["H", 0.8333, 0.5, 0.3344], ["H", 0.0, 0.8333, 0.3344], ["H", 1.0, 0.3333, 0.3344], ["Ga", 0.9906, 0.4977, 0.0017], ["Ga", 0.1613, 0.8397, 0.0008], ["Ga", 0.9894, 0.9975, 0.9976], ["Ga", 0.157, 0.3337, 0.0006], ["Ga", 0.3245, 0.664, 0.0028], ["Ga", 0.3319, 0.1751, 0.9992], ["Ga", 0.4892, 0.4992, 0.9982], ["Ga", 0.6577, 0.8335, 0.0003], ["Ga", 0.4906, 0.0002, 0.0015], ["Ga", 0.6587, 0.3382, 0.9987], ["Ga", 0.8327, 0.6683, 0.0007], ["Ga", 0.8278, 0.1667, 0.9995], ["N", 0.159, 0.6696, 0.0128], ["N", 0.3269, 0.0048, 0.014], ["N", 0.1583, 0.1657, 0.0114], ["N", 0.3247, 0.4983, 0.0146], ["N", 0.4918, 0.8328, 0.0142], ["N", 0.4957, 0.3383, 0.0138], ["N", 0.6615, 0.6666, 0.0114], ["N", 0.8256, 0.9995, 0.0132], ["N", 0.6607, 0.1693, 0.0116], ["N", 0.8251, 0.5, 0.0143], ["N", 0.9951, 0.8365, 0.0142], ["N", 0.992, 0.331, 0.0144], ["Ga", 0.1654, 0.6673, 0.0543], ["Ga", 0.3324, 0.001, 0.0544], ["Ga", 0.1655, 0.166, 0.0533], ["Ga", 0.3328, 0.4991, 0.0547], ["Ga", 0.4996, 0.8335, 0.0548], ["Ga", 0.4997, 0.3341, 0.054], ["Ga", 0.6657, 0.6661, 0.0534], ["Ga", 0.8332, 0.0001, 0.0539], ["Ga", 0.6667, 0.1679, 0.0536], ["Ga", 0.8317, 0.4997, 0.0545], ["Ga", 0.9994, 0.8341, 0.0544], ["Ga", 0.9992, 0.3326, 0.0546], ["N", 0.0, 0.5, 0.0676], ["N", 0.1667, 0.8333, 0.0676], ["N", 0.0, 0.0, 0.0676], ["N", 0.1667, 0.3333, 0.0676], ["N", 0.3333, 0.6667, 0.0676], ["N", 0.3333, 0.1667, 0.0676], ["N", 0.5, 0.5, 0.0676], ["N", 0.6667, 0.8333, 0.0676], ["N", 0.5, 0.0, 0.0676], ["N", 0.6667, 0.3333, 0.0676], ["N", 0.8333, 0.6667, 0.0676], ["N", 0.8333, 0.1667, 0.0676], ["Ga", 0.0, 0.5, 0.1085], ["Ga", 0.1667, 0.8333, 0.1085], ["Ga", 0.0, 0.0, 0.1085], ["Ga", 0.1667, 0.3333, 0.1085], ["Ga", 0.3333, 0.6667, 0.1085], ["Ga", 0.3333, 0.1667, 0.1085], ["Ga", 0.5, 0.5, 0.1085], ["Ga", 0.6667, 0.8333, 0.1085], ["Ga", 0.5, 0.0, 0.1085], ["Ga", 0.6667, 0.3333, 0.1085], ["Ga", 0.8333, 0.6667, 0.1085], ["Ga", 0.8333, 0.1667, 0.1085], ["N", 0.1667, 0.6667, 0.1219], ["N", 0.3333, 1.0, 0.1219], ["N", 0.1667, 0.1667, 0.1219], ["N", 0.3333, 0.5, 0.1219], ["N", 0.5, 0.8333, 0.1219], ["N", 0.5, 0.3333, 0.1219], ["N", 0.6667, 0.6667, 0.1219], ["N", 0.8333, 1.0, 0.1219], ["N", 0.6667, 0.1667, 0.1219], ["N", 0.8333, 0.5, 0.1219], ["N", 0.0, 0.8333, 0.1219], ["N", 1.0, 0.3333, 0.1219], ["Ga", 0.1667, 0.6667, 0.1628], ["Ga", 0.3333, 1.0, 0.1628], ["Ga", 0.1667, 0.1667, 0.1628], ["Ga", 0.3333, 0.5, 0.1628], ["Ga", 0.5, 0.8333, 0.1628], ["Ga", 0.5, 0.3333, 0.1628], ["Ga", 0.6667, 0.6667, 0.1628], ["Ga", 0.8333, 1.0, 0.1628], ["Ga", 0.6667, 0.1667, 0.1628], ["Ga", 0.8333, 0.5, 0.1628], ["Ga", 0.0, 0.8333, 0.1628], ["Ga", 1.0, 0.3333, 0.1628], ["N", 0.0, 0.5, 0.1761], ["N", 0.1667, 0.8333, 0.1761], ["N", 0.0, 0.0, 0.1761], ["N", 0.1667, 0.3333, 0.1761], ["N", 0.3333, 0.6667, 0.1761], ["N", 0.3333, 0.1667, 0.1761], ["N", 0.5, 0.5, 0.1761], ["N", 0.6667, 0.8333, 0.1761], ["N", 0.5, 0.0, 0.1761], ["N", 0.6667, 0.3333, 0.1761], ["N", 0.8333, 0.6667, 0.1761], ["N", 0.8333, 0.1667, 0.1761], ["Ga", 0.0, 0.5, 0.217], ["Ga", 0.1667, 0.8333, 0.217], ["Ga", 0.0, 0.0, 0.217], ["Ga", 0.1667, 0.3333, 0.217], ["Ga", 0.3333, 0.6667, 0.217], ["Ga", 0.3333, 0.1667, 0.217], ["Ga", 0.5, 0.5, 0.217], ["Ga", 0.6667, 0.8333, 0.217], ["Ga", 0.5, 0.0, 0.217], ["Ga", 0.6667, 0.3333, 0.217], ["Ga", 0.8333, 0.6667, 0.217], ["Ga", 0.8333, 0.1667, 0.217], ["N", 0.1667, 0.6667, 0.2304], ["N", 0.3333, 1.0, 0.2304], ["N", 0.1667, 0.1667, 0.2304], ["N", 0.3333, 0.5, 0.2304], ["N", 0.5, 0.8333, 0.2304], ["N", 0.5, 0.3333, 0.2304], ["N", 0.6667, 0.6667, 0.2304], ["N", 0.8333, 1.0, 0.2304], ["N", 0.6667, 0.1667, 0.2304], ["N", 0.8333, 0.5, 0.2304], ["N", 0.0, 0.8333, 0.2304], ["N", 1.0, 0.3333, 0.2304], ["H", 0.3333, 1.0, 0.2517], ["H", 0.1667, 0.1667, 0.2517], ["H", 0.3333, 0.5, 0.2517], ["H", 0.5, 0.8333, 0.2517], ["H", 0.6667, 0.6667, 0.2517], ["H", 0.6667, 0.1667, 0.2517], ["H", 0.8333, 0.5, 0.2517], ["H", 0.0, 0.8333, 0.2517], ["H", 1.0, 0.3333, 0.2517], ["O", 0.8032, 0.255, 0.7707], ["Ga", 0.6903, 0.8858, 0.7046], ["Ga", 0.8445, 0.0046, 0.6402], ["N", 0.0079, 0.3292, 0.6732], ["N", 0.1894, 0.3188, 0.725], ["Ga", 0.4665, 0.5329, 0.7962], ["Ga", 0.2416, 0.5984, 0.7937], ["Ga", 0.9504, 0.6769, 0.7771], ["O", 0.753, 0.8567, 0.8099], ["O", 0.6372, 0.6938, 0.6572], ["N", 0.9676, 0.8015, 0.8076], ["O", 0.6511, 0.914, 0.7649], ["O", 0.0327, 0.4889, 0.6257], ["Si", 0.5117, 0.3126, 0.636], ["N", 0.9481, 0.9511, 0.959], ["Ga", 0.4625, 0.8228, 0.9474], ["O", 0.7994, 0.0999, 0.8585], ["Ga", 0.8256, 0.282, 0.8896], ["Ga", 0.8324, 0.292, 0.8099], ["O", 0.8303, 0.7927, 0.7596], ["O", 0.5011, 0.542, 0.7566], ["N", 0.9815, 0.9708, 0.6256], ["Ga", 0.5521, 0.9078, 0.6439], ["O", 0.3655, 0.1901, 0.9614], ["Ga", 0.6885, 0.6203, 0.8879], ["Ga", 0.679, 0.6121, 0.7431], ["O", 0.9962, 0.8066, 0.9152], ["O", 0.2877, 0.6273, 0.7529], ["O", 0.6243, 0.9896, 0.8131], ["Ga", 0.3777, 0.9465, 0.8844], ["O", 0.2543, 0.6454, 0.6747], ["O", 0.4223, 0.8202, 0.9113], ["Ga", 0.5551, 0.8196, 0.8865], ["N", 0.4434, 0.4832, 0.96], ["O", 0.1862, 0.5727, 0.8311], ["Ga", 0.8135, 0.1721, 0.6909], ["O", 0.7033, 0.5436, 0.921], ["O", 0.992, 0.6147, 0.6747], ["O", 0.5213, 0.278, 0.669], ["Si", 0.646, 0.0575, 0.8445], ["O", 0.2928, 0.9629, 0.8076], ["Ga", 0.6678, 0.4327, 0.7959], ["Ga", 0.0423, 0.1403, 0.7333], ["Ga", 0.8248, 0.3946, 0.7433], ["O", 0.1794, 0.1471, 0.8186], ["O", 0.8464, 0.1581, 0.9606], ["O", 0.5649, 0.378, 0.7222], ["O", 0.3596, 0.4525, 0.6747], ["O", 0.9115, 0.7989, 0.6689], ["O", 0.2767, 0.4971, 0.9168], ["O", 0.2138, 0.9269, 0.8639], ["Ga", 0.301, 0.4675, 0.7484], ["O", 0.8849, 0.1964, 0.6241], ["O", 0.4163, 0.6918, 0.6257], ["O", 0.0286, 0.7473, 0.7409], ["N", 0.2095, 0.369, 0.8612], ["O", 0.1543, 0.8811, 0.9615], ["O", 0.0776, 0.0001, 0.7206], ["O", 0.6788, 0.212, 0.8329], ["Ga", 0.4519, 0.5727, 0.6476], ["O", 0.96, 0.4091, 0.8616], ["Ga", 0.5457, 0.3053, 0.8766], ["O", 0.3485, 0.0475, 0.9095], ["N", 0.7426, 0.7368, 0.7099], ["Ga", 0.1508, 0.6711, 0.7415], ["O", 0.6566, 0.3747, 0.9606], ["O", 0.0064, 0.3042, 0.8191], ["O", 0.0494, 0.0456, 0.875], ["N", 0.1478, 0.8274, 0.6296], ["Ga", 0.4601, 0.2545, 0.7505], ["O", 0.7194, 0.5215, 0.6797], ["O", 0.6358, 0.5694, 0.8128], ["N", 0.4834, 0.2914, 0.7884], ["O", 0.4709, 0.9902, 0.6223], ["O", 0.8363, 0.4639, 0.8134], ["Si", 0.362, 0.7855, 0.6931], ["Ga", 0.7911, 0.7313, 0.8293], ["Ga", 0.3591, 0.1472, 0.8136], ["Si", 0.6359, 0.3662, 0.6932], ["O", 0.6345, 0.8577, 0.9618], ["O", 0.831, 0.7747, 0.8666], ["Ga", 0.366, 0.4814, 0.8861], ["Si", 0.0225, 0.3393, 0.6368], ["O", 0.6835, 0.9161, 0.618], ["Ga", 0.1421, 0.8434, 0.8282], ["O", 0.654, 0.3361, 0.6221], ["O", 0.3941, 0.2236, 0.8511], ["O", 0.8954, 0.42, 0.9169], ["N", 0.2685, 0.4303, 0.7887], ["N", 0.5147, 0.9375, 0.8638], ["Ga", 0.3322, 0.0273, 0.946], ["O", 0.6392, 0.2196, 0.8887], ["O", 0.9525, 0.4619, 0.965], ["O", 0.3291, 0.6499, 0.9632], ["O", 0.3706, 0.1699, 0.6244], ["O", 0.893, 0.6777, 0.9628], ["O", 0.4217, 0.9113, 0.6698], ["O", 0.1497, 0.3731, 0.9617], ["Ga", 0.2076, 0.1972, 0.8572], ["O", 0.9352, 0.2165, 0.9073], ["O", 0.4487, 0.3632, 0.9008], ["O", 0.1059, 0.6475, 0.7812], ["Ga", 0.2444, 0.9893, 0.7108], ["Ga", 0.1283, 0.6626, 0.6498], ["O", 0.4705, 0.7082, 0.801], ["Ga", 0.9302, 0.8253, 0.7254], ["O", 0.265, 0.8163, 0.715], ["Ga", 0.9694, 0.3306, 0.9417], ["O", 0.7484, 0.929, 0.9074], ["O", 0.8692, 0.6787, 0.6223], ["Ga", 0.9556, 0.4594, 0.6916], ["N", 0.7232, 0.9991, 0.6696], ["Ga", 0.8019, 0.0888, 0.7593], ["Ga", 0.8949, 0.0594, 0.8853], ["O", 0.7052, 0.4825, 0.8645], ["Ga", 0.1907, 0.376, 0.6888], ["O", 0.4893, 0.4461, 0.625], ["Ga", 0.3246, 0.9892, 0.6456], ["O", 0.0173, 0.6978, 0.8548], ["Si", 0.3058, 0.4969, 0.9492], ["N", 0.7748, 0.5193, 0.7617], ["N", 0.5375, 0.6455, 0.8794], ["O", 0.0091, 0.4871, 0.7292], ["Ga", 0.0304, 0.8555, 0.8789], ["O", 0.3676, 0.0861, 0.7372], ["Si", 0.7484, 0.6792, 0.6764], ["Ga", 0.9239, 0.9254, 0.7875], ["N", 0.9828, 0.1071, 0.7733], ["Si", 0.9947, 0.8343, 0.9479], ["Si", 0.9815, 0.8241, 0.6373], ["Ga", 0.1203, 0.2491, 0.7976], ["O", 0.1611, 0.3437, 0.6249], ["Si", 0.6137, 0.8588, 0.7968], ["Ga", 0.8259, 0.4999, 0.942], ["N", 0.843, 0.0766, 0.7213], ["O", 0.496, 0.7837, 0.7058], ["Si", 0.103, 0.4198, 0.8455], ["N", 0.7603, 0.316, 0.7031], ["Ga", 0.8074, 0.9818, 0.9446], ["Ga", 0.5235, 0.4012, 0.9384], ["O", 0.4422, 0.9628, 0.9637], ["O", 0.2393, 0.0186, 0.6746], ["Ga", 0.8796, 0.5202, 0.8515]]}, "structure_after_r2scan": {"lattice_angstrom": [[9.567, 5.524, 0.0], [-9.567, 5.524, 0.0], [0.0, 0.0, 47.869]], "sites_fractional": [["Ga", 0.0074, 0.5002, 0.5859], ["Ga", 0.1677, 0.83, 0.5882], ["Ga", 0.0037, 0.9968, 0.5869], ["Ga", 0.1722, 0.3327, 0.5864], ["Ga", 0.3492, 0.6673, 0.5884], ["Ga", 0.338, 0.1645, 0.5856], ["Ga", 0.5046, 0.493, 0.5858], ["Ga", 0.6706, 0.8382, 0.5842], ["Ga", 0.5014, 0.9993, 0.585], ["Ga", 0.6727, 0.3326, 0.5848], ["Ga", 0.8395, 0.6665, 0.5853], ["Ga", 0.8402, 0.1665, 0.585], ["N", 0.1771, 0.6671, 0.575], ["N", 0.332, 0.9962, 0.5728], ["N", 0.1714, 0.166, 0.5737], ["N", 0.3398, 0.4982, 0.5735], ["N", 0.5021, 0.8338, 0.5716], ["N", 0.5038, 0.3299, 0.5714], ["N", 0.6689, 0.6658, 0.574], ["N", 0.8421, 0.0027, 0.5715], ["N", 0.6723, 0.165, 0.5728], ["N", 0.8405, 0.4992, 0.5726], ["N", 0.0066, 0.8329, 0.5719], ["N", 0.0061, 0.3347, 0.5722], ["Ga", 0.1689, 0.6677, 0.533], ["Ga", 0.3322, 0.999, 0.5321], ["Ga", 0.1669, 0.1664, 0.5324], ["Ga", 0.334, 0.5001, 0.5324], ["Ga", 0.4994, 0.833, 0.5316], ["Ga", 0.5, 0.3328, 0.5313], ["Ga", 0.6669, 0.6665, 0.5322], ["Ga", 0.8352, 0.0008, 0.5314], ["Ga", 0.6674, 0.1662, 0.5319], ["Ga", 0.8346, 0.5001, 0.5318], ["Ga", 0.0016, 0.8341, 0.5319], ["Ga", 0.0009, 0.3337, 0.5317], ["N", 0.0, 0.5, 0.5185], ["N", 0.1667, 0.8333, 0.5185], ["N", 0.0, 0.0, 0.5185], ["N", 0.1667, 0.3333, 0.5185], ["N", 0.3333, 0.6667, 0.5185], ["N", 0.3333, 0.1667, 0.5185], ["N", 0.5, 0.5, 0.5185], ["N", 0.6667, 0.8333, 0.5185], ["N", 0.5, 0.0, 0.5185], ["N", 0.6667, 0.3333, 0.5185], ["N", 0.8333, 0.6667, 0.5185], ["N", 0.8333, 0.1667, 0.5185], ["Ga", 0.0, 0.5, 0.4776], ["Ga", 0.1667, 0.8333, 0.4776], ["Ga", 0.0, 0.0, 0.4776], ["Ga", 0.1667, 0.3333, 0.4776], ["Ga", 0.3333, 0.6667, 0.4776], ["Ga", 0.3333, 0.1667, 0.4776], ["Ga", 0.5, 0.5, 0.4776], ["Ga", 0.6667, 0.8333, 0.4776], ["Ga", 0.5, 0.0, 0.4776], ["Ga", 0.6667, 0.3333, 0.4776], ["Ga", 0.8333, 0.6667, 0.4776], ["Ga", 0.8333, 0.1667, 0.4776], ["N", 0.1667, 0.6667, 0.4642], ["N", 0.3333, 1.0, 0.4642], ["N", 0.1667, 0.1667, 0.4642], ["N", 0.3333, 0.5, 0.4642], ["N", 0.5, 0.8333, 0.4642], ["N", 0.5, 0.3333, 0.4642], ["N", 0.6667, 0.6667, 0.4642], ["N", 0.8333, 1.0, 0.4642], ["N", 0.6667, 0.1667, 0.4642], ["N", 0.8333, 0.5, 0.4642], ["N", 0.0, 0.8333, 0.4642], ["N", 1.0, 0.3333, 0.4642], ["Ga", 0.1667, 0.6667, 0.4234], ["Ga", 0.3333, 1.0, 0.4234], ["Ga", 0.1667, 0.1667, 0.4234], ["Ga", 0.3333, 0.5, 0.4234], ["Ga", 0.5, 0.8333, 0.4234], ["Ga", 0.5, 0.3333, 0.4234], ["Ga", 0.6667, 0.6667, 0.4234], ["Ga", 0.8333, 1.0, 0.4234], ["Ga", 0.6667, 0.1667, 0.4234], ["Ga", 0.8333, 0.5, 0.4234], ["Ga", 0.0, 0.8333, 0.4234], ["Ga", 1.0, 0.3333, 0.4234], ["N", 0.0, 0.5, 0.41], ["N", 0.1667, 0.8333, 0.41], ["N", 0.0, 0.0, 0.41], ["N", 0.1667, 0.3333, 0.41], ["N", 0.3333, 0.6667, 0.41], ["N", 0.3333, 0.1667, 0.41], ["N", 0.5, 0.5, 0.41], ["N", 0.6667, 0.8333, 0.41], ["N", 0.5, 0.0, 0.41], ["N", 0.6667, 0.3333, 0.41], ["N", 0.8333, 0.6667, 0.41], ["N", 0.8333, 0.1667, 0.41], ["Ga", 0.0, 0.5, 0.3691], ["Ga", 0.1667, 0.8333, 0.3691], ["Ga", 0.0, 0.0, 0.3691], ["Ga", 0.1667, 0.3333, 0.3691], ["Ga", 0.3333, 0.6667, 0.3691], ["Ga", 0.3333, 0.1667, 0.3691], ["Ga", 0.5, 0.5, 0.3691], ["Ga", 0.6667, 0.8333, 0.3691], ["Ga", 0.5, 0.0, 0.3691], ["Ga", 0.6667, 0.3333, 0.3691], ["Ga", 0.8333, 0.6667, 0.3691], ["Ga", 0.8333, 0.1667, 0.3691], ["N", 0.1667, 0.6667, 0.3557], ["N", 0.3333, 1.0, 0.3557], ["N", 0.1667, 0.1667, 0.3557], ["N", 0.3333, 0.5, 0.3557], ["N", 0.5, 0.8333, 0.3557], ["N", 0.5, 0.3333, 0.3557], ["N", 0.6667, 0.6667, 0.3557], ["N", 0.8333, 1.0, 0.3557], ["N", 0.6667, 0.1667, 0.3557], ["N", 0.8333, 0.5, 0.3557], ["N", 0.0, 0.8333, 0.3557], ["N", 1.0, 0.3333, 0.3557], ["H", 0.3333, 1.0, 0.3344], ["H", 0.1667, 0.1667, 0.3344], ["H", 0.3333, 0.5, 0.3344], ["H", 0.5, 0.8333, 0.3344], ["H", 0.6667, 0.6667, 0.3344], ["H", 0.6667, 0.1667, 0.3344], ["H", 0.8333, 0.5, 0.3344], ["H", 0.0, 0.8333, 0.3344], ["H", 1.0, 0.3333, 0.3344], ["Ga", 0.9916, 0.497, 0.0015], ["Ga", 0.163, 0.8394, 0.0008], ["Ga", 0.9909, 0.9966, 0.9977], ["Ga", 0.1586, 0.3339, 0.0006], ["Ga", 0.3261, 0.6638, 0.0026], ["Ga", 0.3334, 0.1741, 0.9991], ["Ga", 0.4908, 0.4986, 0.9983], ["Ga", 0.6597, 0.8336, 0.0003], ["Ga", 0.4921, 0.9994, 0.0013], ["Ga", 0.6601, 0.3378, 0.9988], ["Ga", 0.8346, 0.6678, 0.0006], ["Ga", 0.8295, 0.1662, 0.9995], ["N", 0.1605, 0.6691, 0.0127], ["N", 0.3287, 0.0042, 0.014], ["N", 0.1601, 0.1659, 0.0114], ["N", 0.3261, 0.4983, 0.0146], ["N", 0.4934, 0.8323, 0.0142], ["N", 0.4968, 0.3376, 0.0139], ["N", 0.6635, 0.6667, 0.0115], ["N", 0.8272, 0.9991, 0.0133], ["N", 0.662, 0.1686, 0.0116], ["N", 0.8267, 0.4998, 0.0143], ["N", 0.9968, 0.8359, 0.0143], ["N", 0.9935, 0.3308, 0.0144], ["Ga", 0.1655, 0.6673, 0.0542], ["Ga", 0.3326, 0.001, 0.0544], ["Ga", 0.1657, 0.1661, 0.0532], ["Ga", 0.3328, 0.4991, 0.0547], ["Ga", 0.4997, 0.8335, 0.0547], ["Ga", 0.4998, 0.334, 0.054], ["Ga", 0.6661, 0.6662, 0.0533], ["Ga", 0.8333, 0.0001, 0.0539], ["Ga", 0.6667, 0.1678, 0.0535], ["Ga", 0.8318, 0.4998, 0.0544], ["Ga", 0.9995, 0.8341, 0.0544], ["Ga", 0.9993, 0.3326, 0.0546], ["N", 0.0, 0.5, 0.0676], ["N", 0.1667, 0.8333, 0.0676], ["N", 0.0, 0.0, 0.0676], ["N", 0.1667, 0.3333, 0.0676], ["N", 0.3333, 0.6667, 0.0676], ["N", 0.3333, 0.1667, 0.0676], ["N", 0.5, 0.5, 0.0676], ["N", 0.6667, 0.8333, 0.0676], ["N", 0.5, 0.0, 0.0676], ["N", 0.6667, 0.3333, 0.0676], ["N", 0.8333, 0.6667, 0.0676], ["N", 0.8333, 0.1667, 0.0676], ["Ga", 0.0, 0.5, 0.1085], ["Ga", 0.1667, 0.8333, 0.1085], ["Ga", 0.0, 0.0, 0.1085], ["Ga", 0.1667, 0.3333, 0.1085], ["Ga", 0.3333, 0.6667, 0.1085], ["Ga", 0.3333, 0.1667, 0.1085], ["Ga", 0.5, 0.5, 0.1085], ["Ga", 0.6667, 0.8333, 0.1085], ["Ga", 0.5, 0.0, 0.1085], ["Ga", 0.6667, 0.3333, 0.1085], ["Ga", 0.8333, 0.6667, 0.1085], ["Ga", 0.8333, 0.1667, 0.1085], ["N", 0.1667, 0.6667, 0.1219], ["N", 0.3333, 1.0, 0.1219], ["N", 0.1667, 0.1667, 0.1219], ["N", 0.3333, 0.5, 0.1219], ["N", 0.5, 0.8333, 0.1219], ["N", 0.5, 0.3333, 0.1219], ["N", 0.6667, 0.6667, 0.1219], ["N", 0.8333, 1.0, 0.1219], ["N", 0.6667, 0.1667, 0.1219], ["N", 0.8333, 0.5, 0.1219], ["N", 0.0, 0.8333, 0.1219], ["N", 1.0, 0.3333, 0.1219], ["Ga", 0.1667, 0.6667, 0.1628], ["Ga", 0.3333, 1.0, 0.1628], ["Ga", 0.1667, 0.1667, 0.1628], ["Ga", 0.3333, 0.5, 0.1628], ["Ga", 0.5, 0.8333, 0.1628], ["Ga", 0.5, 0.3333, 0.1628], ["Ga", 0.6667, 0.6667, 0.1628], ["Ga", 0.8333, 1.0, 0.1628], ["Ga", 0.6667, 0.1667, 0.1628], ["Ga", 0.8333, 0.5, 0.1628], ["Ga", 0.0, 0.8333, 0.1628], ["Ga", 1.0, 0.3333, 0.1628], ["N", 0.0, 0.5, 0.1761], ["N", 0.1667, 0.8333, 0.1761], ["N", 0.0, 0.0, 0.1761], ["N", 0.1667, 0.3333, 0.1761], ["N", 0.3333, 0.6667, 0.1761], ["N", 0.3333, 0.1667, 0.1761], ["N", 0.5, 0.5, 0.1761], ["N", 0.6667, 0.8333, 0.1761], ["N", 0.5, 0.0, 0.1761], ["N", 0.6667, 0.3333, 0.1761], ["N", 0.8333, 0.6667, 0.1761], ["N", 0.8333, 0.1667, 0.1761], ["Ga", 0.0, 0.5, 0.217], ["Ga", 0.1667, 0.8333, 0.217], ["Ga", 0.0, 0.0, 0.217], ["Ga", 0.1667, 0.3333, 0.217], ["Ga", 0.3333, 0.6667, 0.217], ["Ga", 0.3333, 0.1667, 0.217], ["Ga", 0.5, 0.5, 0.217], ["Ga", 0.6667, 0.8333, 0.217], ["Ga", 0.5, 0.0, 0.217], ["Ga", 0.6667, 0.3333, 0.217], ["Ga", 0.8333, 0.6667, 0.217], ["Ga", 0.8333, 0.1667, 0.217], ["N", 0.1667, 0.6667, 0.2304], ["N", 0.3333, 1.0, 0.2304], ["N", 0.1667, 0.1667, 0.2304], ["N", 0.3333, 0.5, 0.2304], ["N", 0.5, 0.8333, 0.2304], ["N", 0.5, 0.3333, 0.2304], ["N", 0.6667, 0.6667, 0.2304], ["N", 0.8333, 1.0, 0.2304], ["N", 0.6667, 0.1667, 0.2304], ["N", 0.8333, 0.5, 0.2304], ["N", 0.0, 0.8333, 0.2304], ["N", 1.0, 0.3333, 0.2304], ["H", 0.3333, 1.0, 0.2517], ["H", 0.1667, 0.1667, 0.2517], ["H", 0.3333, 0.5, 0.2517], ["H", 0.5, 0.8333, 0.2517], ["H", 0.6667, 0.6667, 0.2517], ["H", 0.6667, 0.1667, 0.2517], ["H", 0.8333, 0.5, 0.2517], ["H", 0.0, 0.8333, 0.2517], ["H", 1.0, 0.3333, 0.2517], ["O", 0.8115, 0.2563, 0.771], ["Ga", 0.697, 0.8881, 0.7058], ["Ga", 0.8475, 0.0023, 0.6406], ["N", 0.0107, 0.3286, 0.6734], ["N", 0.1916, 0.3205, 0.7253], ["Ga", 0.4739, 0.5368, 0.7967], ["Ga", 0.2458, 0.5958, 0.794], ["Ga", 0.9559, 0.6744, 0.7778], ["O", 0.7597, 0.8549, 0.8103], ["O", 0.6364, 0.6881, 0.6583], ["N", 0.9732, 0.7991, 0.8082], ["O", 0.6585, 0.9157, 0.7653], ["O", 0.0352, 0.4867, 0.6258], ["Si", 0.5135, 0.3113, 0.6362], ["N", 0.9506, 0.949, 0.9592], ["Ga", 0.4668, 0.8219, 0.9471], ["O", 0.805, 0.1024, 0.8601], ["Ga", 0.8298, 0.2742, 0.8893], ["Ga", 0.8377, 0.2904, 0.8103], ["O", 0.8366, 0.7951, 0.7602], ["O", 0.5082, 0.5423, 0.7572], ["N", 0.9832, 0.9676, 0.626], ["Ga", 0.5631, 0.9201, 0.6454], ["O", 0.3685, 0.1868, 0.9615], ["Ga", 0.6903, 0.6142, 0.8875], ["Ga", 0.6872, 0.6173, 0.7445], ["O", 0.0005, 0.8045, 0.9155], ["O", 0.2917, 0.6246, 0.753], ["O", 0.6394, 0.9942, 0.8135], ["Ga", 0.3825, 0.9414, 0.8844], ["O", 0.2574, 0.6409, 0.6757], ["O", 0.4267, 0.8166, 0.911], ["Ga", 0.559, 0.8146, 0.8861], ["N", 0.4465, 0.482, 0.9602], ["O", 0.1908, 0.5691, 0.8314], ["Ga", 0.8229, 0.1746, 0.6914], ["O", 0.7074, 0.5431, 0.9212], ["O", 0.9972, 0.6155, 0.6744], ["O", 0.5262, 0.2799, 0.6691], ["Si", 0.6523, 0.0575, 0.8451], ["O", 0.2983, 0.9569, 0.8085], ["Ga", 0.6726, 0.4298, 0.7961], ["Ga", 0.0481, 0.1403, 0.7334], ["Ga", 0.8287, 0.3937, 0.7435], ["O", 0.1861, 0.1446, 0.8185], ["O", 0.8507, 0.1564, 0.9609], ["O", 0.562, 0.3584, 0.7232], ["O", 0.3617, 0.4499, 0.6749], ["O", 0.911, 0.7955, 0.6691], ["O", 0.2816, 0.4958, 0.9167], ["O", 0.2172, 0.9194, 0.8645], ["Ga", 0.3079, 0.4661, 0.7489], ["O", 0.8869, 0.1943, 0.6243], ["O", 0.4096, 0.6817, 0.6255], ["O", 0.0353, 0.7495, 0.7416], ["N", 0.2126, 0.3631, 0.8613], ["O", 0.1569, 0.8796, 0.9617], ["O", 0.0781, 0.9992, 0.7195], ["O", 0.6853, 0.2124, 0.8337], ["Ga", 0.4523, 0.5705, 0.6477], ["O", 0.9649, 0.4053, 0.8619], ["Ga", 0.548, 0.2971, 0.8774], ["O", 0.3563, 0.0455, 0.9094], ["N", 0.7473, 0.7386, 0.7109], ["Ga", 0.1562, 0.6709, 0.7421], ["O", 0.6597, 0.3747, 0.9609], ["O", 0.0115, 0.3014, 0.8192], ["O", 0.0526, 0.0395, 0.8747], ["N", 0.1508, 0.826, 0.6301], ["Ga", 0.4623, 0.2418, 0.752], ["O", 0.7227, 0.5209, 0.6825], ["O", 0.6411, 0.5666, 0.813], ["N", 0.4918, 0.2825, 0.7893], ["O", 0.4779, 0.9951, 0.623], ["O", 0.8418, 0.4623, 0.8136], ["Si", 0.3666, 0.7826, 0.6936], ["Ga", 0.7968, 0.7279, 0.8294], ["Ga", 0.365, 0.1413, 0.8144], ["Si", 0.6382, 0.3615, 0.6941], ["O", 0.6381, 0.8579, 0.9619], ["O", 0.8337, 0.7695, 0.8668], ["Ga", 0.3693, 0.4756, 0.886], ["Si", 0.0247, 0.3373, 0.6371], ["O", 0.6834, 0.9097, 0.6192], ["Ga", 0.1466, 0.8365, 0.8287], ["O", 0.6549, 0.3327, 0.6223], ["O", 0.397, 0.2159, 0.8519], ["O", 0.8958, 0.4141, 0.9166], ["N", 0.2762, 0.4307, 0.7891], ["N", 0.519, 0.9332, 0.8633], ["Ga", 0.3348, 0.025, 0.9457], ["O", 0.6431, 0.2129, 0.8894], ["O", 0.9541, 0.459, 0.9649], ["O", 0.3333, 0.6492, 0.9631], ["O", 0.3716, 0.169, 0.6247], ["O", 0.896, 0.676, 0.963], ["O", 0.4237, 0.9072, 0.6701], ["O", 0.1532, 0.3735, 0.9617], ["Ga", 0.2113, 0.1917, 0.8571], ["O", 0.9413, 0.212, 0.9081], ["O", 0.4518, 0.3585, 0.9013], ["O", 0.1121, 0.6473, 0.7818], ["Ga", 0.2444, 0.9843, 0.7117], ["Ga", 0.1344, 0.6606, 0.6499], ["O", 0.4786, 0.7109, 0.8016], ["Ga", 0.9349, 0.8251, 0.7261], ["O", 0.2702, 0.8146, 0.7153], ["Ga", 0.9724, 0.3284, 0.9415], ["O", 0.7524, 0.9243, 0.9074], ["O", 0.8717, 0.6756, 0.6223], ["Ga", 0.9581, 0.4604, 0.6917], ["N", 0.7304, 0.0014, 0.6704], ["Ga", 0.8101, 0.0902, 0.76], ["Ga", 0.9009, 0.0555, 0.8858], ["O", 0.7067, 0.4747, 0.865], ["Ga", 0.1942, 0.3798, 0.6893], ["O", 0.492, 0.4449, 0.6251], ["Ga", 0.3265, 0.9879, 0.6459], ["O", 0.0188, 0.6914, 0.8552], ["Si", 0.3094, 0.4962, 0.9491], ["N", 0.7792, 0.5187, 0.762], ["N", 0.54, 0.64, 0.879], ["O", 0.0127, 0.4896, 0.7292], ["Ga", 0.0331, 0.8489, 0.8789], ["O", 0.3473, 0.072, 0.7413], ["Si", 0.749, 0.677, 0.6776], ["Ga", 0.9319, 0.9258, 0.7883], ["N", 0.9905, 0.1069, 0.7736], ["Si", 0.9976, 0.8324, 0.948], ["Si", 0.9825, 0.8203, 0.6377], ["Ga", 0.1283, 0.2487, 0.7978], ["O", 0.1623, 0.3406, 0.625], ["Si", 0.6224, 0.8606, 0.7972], ["Ga", 0.8291, 0.4973, 0.9416], ["N", 0.8486, 0.0778, 0.7218], ["O", 0.5025, 0.7852, 0.7063], ["Si", 0.1075, 0.4161, 0.8457], ["N", 0.7658, 0.3153, 0.7034], ["Ga", 0.8112, 0.9806, 0.9444], ["Ga", 0.5273, 0.4008, 0.9385], ["O", 0.4438, 0.9597, 0.9637], ["O", 0.251, 0.0222, 0.6758], ["Ga", 0.8814, 0.5138, 0.8519]]}, "definitions": "The barrier for holes is the channel's valence edge less the insulator's, and that for electrons is the insulator's conduction edge less the channel's. By our own rule, the glass's valence edge passes over one filled level for every 20 anions, which in oxides usually puts it 0.2 to 0.7 eV under the highest, and with nitrogen can put it further. Its conduction edge passes over up to as many empty levels that are spread over fewer than ten atoms.", "run_times": ["r²SCAN and HSE06 on the channel's crystal (4 atoms): 11 s on 16 vCPUs (Intel Xeon).", "melt, quench and vibrations of the glass with PET-MAD, 6 runs (125 atoms): 1,916 to 2,799 s each on 4 vCPUs (AMD EPYC).", "r²SCAN relaxation of the glass in the DFT code, 6 runs (125 atoms): 270 to 774 s each on 16 vCPUs (AMD EPYC, Intel Xeon).", "levels of the glass in the DFT code, once with HSE06 and twice with dielectric-dependent PBE0, 6 runs (125 atoms): 382 to 780 s each on 16 vCPUs (AMD EPYC).", "melt and quench of the insulator on the channel with PET-MAD, 10 runs (311 atoms): 1,179 to 1,653 s each on 16 vCPUs (AMD EPYC).", "r²SCAN relaxation of the stack in the DFT code, 10 runs (401 atoms): 376 to 906 s each on 16 vCPUs (AMD EPYC, Intel Xeon)."]}